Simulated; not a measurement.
{"formula": "LaY3Ag4", "space_group": "P4/mmm", "property": "electric field gradients and quadrupole couplings", "method": {"name": "r²SCAN", "program": "dft", "known_error": "In our tests on 74 crystals, none a known magnet or with a U, 83 quadrupole couplings lay typically 10% from the measured ones, but small ones can be far off, and in four salts with nearly degenerate d orbitals Fe's Mössbauer splittings were mostly 1.6 to 3 times too large."}, "notes": ["The gradients are for atoms at rest. Vzz is the tensor's principal value of largest size. A coupling is the size of eQVzz/h, for the isotope's tabulated quadrupole moment Q (Stone, IAEA, INDC(NDS)-0833, 2021). A site's number counts its element's sites in the structure's order.", "The gradients are those of the magnetic state, whose order, uneven filling of the orbitals or slight distortion can give a site a gradient or an asymmetry that the structure's symmetry forbids. Where it makes a site's atoms differ, the largest is given. An NQR line leaves out the hyperfine field of that order, which would split it."], "caution": "Some of these results are doubtful; see the notes after them.", "structure": {"cell": {"a": 3.655, "c": 14.809}, "sites": [["La", "1a", 0, 0, 0], ["Y", "1b", 0, 0, 0.5], ["Y", "2g", 0, 0, 0.2571], ["Ag", "2h", 0.5, 0.5, 0.142], ["Ag", "2h", 0.5, 0.5, 0.3779]], "relaxed_in": "r²SCAN", "starting_structure": "a guess, made by putting other elements into another crystal's structure, and relaxing or resizing it with learned potentials"}, "values": {"sites": {"La": {"Vzz_1e21_V_per_m2": -7.6, "asymmetry": 0.0, "Vzz_axis": "along c", "isotope": "139La", "quadrupole_coupling_size_MHz": 37.9, "highest_NQR_line_MHz": 8.12}, "Y1": {"Vzz_1e21_V_per_m2": 0.32, "asymmetry": 0.0}, "Y2": {"Vzz_1e21_V_per_m2": 1.17, "asymmetry": 0.0}, "Ag1": {"Vzz_1e21_V_per_m2": -0.35, "asymmetry": 0.0}, "Ag2": {"Vzz_1e21_V_per_m2": -0.2, "asymmetry": 0.0}}}, "ground_state": {"method": "r²SCAN", "program": "dft", "energy_above_hull_meV_per_atom": 4, "magnetic_order": "ferromagnetic", "kind_of_order_is_decided_in_this_method": false}, "notes_on_the_results": {"notes": ["At Y1, Y2, Ag1 and Ag2, a coarser mesh of k-points may change the gradient by up to a quarter, or by 0.04 × 10²¹ V/m² where it is small.", "The remaining notes are on the crystal's structure and ground state.", "The magnetic order is undecided, since the lowest states are too close to rank with confidence. DFT often gives a metal weak moments that the real one lacks, so this one's may not be real."]}, "run_times": {"this_property": ["r²SCAN single point with electric field gradients, 2 runs (8 atoms, spin-polarised): 34 s (864 k-points) and 65 s (1,936 k-points) on 16 vCPUs (AMD EPYC)."]}}